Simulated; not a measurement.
{"fragment": "NH3", "formula": "H3N", "covered_by": "chd*, 2 in the cell, or 1.3 a nm²", "abbreviations": {"chd": "1,3-cyclohexadiene, C6H8"}, "face": "Ru(0001)", "about": "Part of a network of reactions for the thermal atomic layer deposition of Ru on itself. The slab was cut from the crystal at rev-vdW-DF2's lattice (a = 2.711, c = 4.276 Å), and is 6.4 Å thick, with its lowest 50% of atoms held. In rev-vdW-DF2's tests of this slab with Cl, CO and an adatom, a finer k-mesh than the energies' moved an energy of adsorption by up to 0.01 eV (0.5%), a wider cell (where the site was the same) by 0.01 eV (0.6%), and more held layers by 0.07 eV (3.3%), where the percentages are of those energies' mean size.", "method": "Plane-wave PAW DFT in our DFT code. rev-vdW-DF2 made the structures and vibrations, from starts that learned potentials proposed, and r²SCAN+rVV10, optB88-vdW and RPBE are single points on those structures. optB88-vdW is close kin to rev-vdW-DF2, so their agreement shows little. RPBE has no dispersion, so it binds large fragments too weakly, to the slab and to each other. A star marks what is adsorbed. Energies are electronic, with no zero-point energy unless they say so. PET-MAD ran with D3 dispersion. The slab is Ru100, with its lowest 50 atoms held, in a cell of 1.59 nm² by 22.5 Å, with a dipole correction. Its k-mesh is 2×2 shifted for structures and 3×3 shifted for energies, which are extrapolated from a Gaussian smearing of 0.2 eV. Each energy had a search for lower electronic states. rev-vdW-DF2's also tested for a magnet, and the other methods have spin only where it found one. In a bond or a structure the slab's atoms are marked (s) and the layer's (l), and z is from the slab's highest atom under the layer alone. Atoms count as bonded within 1.22 times the sum of their covalent radii plus 0.1 Å, and hollows of different stacking aren't told apart. Wavenumbers are with the slab held still, so by the reduced mass the stretch of a bond to one of its atoms is too low, by up to about half where that atom is much the lighter. The layer is held still too, so the stretch of a heavy atom's bond to one of its light atoms can be several times too low. The layer's copies are spectators, and whatever the equation names is added to them. Every structure has that same count, which stay whole on the slab but are arranged anew, and its energy is taken against the layer alone, as its own search arranged it, which needn't be the lowest way. What is added can squeeze the spectators into the rest of a small cell, which can cost more than on a wide face at this coverage. Only a metal atom that is added, bare or in a complex, may bond to spectators, and not if one of its ligands is their like. Any other bond to one counts as another species, and so as another step. Whether such a layer would form, or last at a process's temperature, isn't tested here.", "the_layer_alone_in_rev-vdW-DF2": {"copies_by_their_bonds": {"C to 1 Ru (×3); C to 2 Ru; H to 1 Ru": 2}}, "known_errors": ["Against 9 binding energies of H, O and small molecules on Ru, Rh and Ir, derived from measurements, the mean absolute error was 0.33 eV (29% of the mean size) in rev-vdW-DF2, 0.49 (43%) in r²SCAN+rVV10, 0.33 (29%) in optB88-vdW and 0.29 (25%) in RPBE. In rev-vdW-DF2, all of them were too strong. RPBE's error is mostly that of NH₃ and two alkanes, which it binds too weakly or not at all. In rev-vdW-DF2, 7 differences between them of over 0.2 eV (0.61 on average) were 25% off, and 100% had the right sign. So rev-vdW-DF2 missed our pass mark (0.2 eV and 25%, with differences under 50% off and 85% right in sign). Trends between faces are barely tested. No measured case had a halogen, a precursor or a large ligand, or was on Mo or a compound.", "That check is of clean faces. Among spectators only two values were checked, water's binding among O on Ru and CO's barrier to burning among O on Rh (with 0.44 of a layer, against the measured 0.5), and the mean absolute error was 0.18 eV (20% of the mean size) in rev-vdW-DF2, 0.33 (37%) in r²SCAN+rVV10, 0.18 (21%) in optB88-vdW and 0.27 (30%) in RPBE. These are too few for a pass.", "A lower arrangement may exist. A fragment that is no step's reactant has seldom had such a start.", "Of 161 random states and tops on covered faces, a search twice as long from another seed found one lower by over 0.1 eV for 29 (18%), by 1.12 eV at most, and only a higher one for 25. It found one for 1 of the 2 that had none.", "In 14 random cases with no spin in the narrower cells, VASP's r²SCAN+rVV10 gave the saddles' heights over their two ends within 0.008 eV of this program's on average (1.0% of their mean size), and 0.04 eV at worst."], "search": "The learned potential PET-MAD relaxed 69 starts, and then 48 changes to the lowest. Another learned potential relaxed the lowest again. DFT relaxed 4 of the proposed structures.", "reaction": "NH3(g) → NH3*", "its_energy_eV": {"covered": {"rev-vdW-DF2": -1.0, "r²SCAN+rVV10": -1.11, "optB88-vdW": -0.98, "RPBE": -0.46, "range": "0.65 eV, 73% of their mean size (0.13 eV without RPBE)", "signs": "agree"}, "clean": {"rev-vdW-DF2": -1.19, "r²SCAN+rVV10": -1.3, "optB88-vdW": -1.17, "RPBE": -0.64}}, "rise_from_the_clean_face_eV": {"rev-vdW-DF2": 0.19, "r²SCAN+rVV10": 0.19, "optB88-vdW": 0.19, "RPBE": 0.18, "range": "0.01 eV, 5% of their mean size (0.00 eV without RPBE)", "signs": "agree"}, "in_rev-vdW-DF2": {"bonded": "N to 1 Ru", "bonded_on_the_clean_face": "N to 1 Ru", "bonds_to_the_slab_Å": {"N1–Ru(s)": [2.2]}, "own_bonds_Å": {"N1–H2": 1.03, "N1–H3": 1.02, "N1–H4": 1.03}, "bader_charge_e": 0.11, "bader_charges_e": {"N1": -1.02, "H2": 0.38, "H3": 0.37, "H4": 0.38}, "work_function_eV": {"the_layer_alone": 4.05, "with_it": 3.68}, "wavenumbers_cm-1": "103 115 117 343 576 580 1112 1567 1569 3291 3415 3423", "to_the_nearest_spectators_Å": ["H3–H(l) 3.32", "H3–H(l) 3.60"], "structure_Å": "N1 0.00 0.00 2.13; H2 0.87 -0.44 2.44; H3 -0.04 0.95 2.51; H4 -0.80 -0.54 2.48; Ru(s) -0.06 0.06 -0.07; H(l) -3.25 1.80 2.43; H(l) -0.10 4.47 1.77"}, "notes": ["Some of the clean face's values are from a cell of another width."], "run_times": ["a search for a fragment's layers with the learned potential PET-MAD (226 atoms): 4,389 s on 16 vCPUs (AMD EPYC).", "anneals by molecular dynamics, and relaxations with a learned potential, and not DFT (128 atoms): 90 s on one shared H100.", "relaxations with a learned potential, and not DFT, 2 runs (128 to 132 atoms): 2 s each on one shared H100.", "rev-vdW-DF2 relaxation of a slab in our DFT code, 9 runs (128 to 132 atoms): 233 to 568 s each on 16 vCPUs (AMD EPYC, Intel Xeon).", "rev-vdW-DF2 single point on a slab in our DFT code, with a search for lower electronic states, 4 runs (128 to 132 atoms): 69 to 1,225 s each on 16 vCPUs (AMD EPYC, Intel Xeon).", "a search for a fragment's poses with the learned potential PET-MAD (104 atoms): 155 s on 16 vCPUs (Intel Xeon).", "a search for a fragment's poses among spectators with the learned potential PET-MAD (132 atoms): 544 s on 16 vCPUs (AMD EPYC).", "r²SCAN+rVV10 single point on a slab in our DFT code, with a search for lower electronic states, 2 runs (128 to 132 atoms): 467 to 474 s each on 16 vCPUs (AMD EPYC, Intel Xeon).", "optB88-vdW single point on a slab in our DFT code, with a search for lower electronic states, 2 runs (128 to 132 atoms): 107 to 592 s each on 16 vCPUs (AMD EPYC, Intel Xeon).", "RPBE single point on a slab in our DFT code, with a search for lower electronic states, 2 runs (128 to 132 atoms): 138 to 175 s each on 16 vCPUs (AMD EPYC, Intel Xeon).", "rev-vdW-DF2 force constants of an adsorbate by finite differences in our DFT code (132 atoms): 1,890 s on 16 vCPUs (Intel Xeon)."]}